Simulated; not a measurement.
{"formula": "Zr6CrIn2", "space_group": "P-62m", "property": "relaxed structure and formation energy", "method": {"name": "r²SCAN", "program": "dft", "known_error": "On magnetic metals in our tests, it missed measured formation enthalpies by 0.08 eV per atom and volumes by 2% on average. Its competing phases and elements may have used any of our builds. Put on one zero, their energies agreed within 0.13 meV per atom in nine of ten, but about one magnetic run in fifty ended in another state."}, "notes": ["A learned potential took the relaxation's first steps, and DFT finished it. No distortion of lower symmetry was looked for, except any that an order of spins or orbitals brings, so the crystal may be unstable against one.", "The hull is built from a list of measured and predicted phases of these elements, in the same method. Most of those were relaxed by a learned potential and then loosely by DFT, which in a few left the potential's cell as it was.", "In our tests the cohesive energies of 22 transition metals missed by 0.4 eV per atom on average, and a compound carries its elements' errors in proportion.", "The states at the Fermi level are averaged over about 0.1 eV.", "A label such as Zr1 counts that element's sites, in the structure's order.", "Our list of phases has no other structure of this formula, so none was compared.", "r²SCAN puts the magnetic metals Cr, Fe and Co too low in energy beside many of their compounds, so one that has been made can seem unstable, most of all where that element is among its competing phases. In our tests, the formation energies of CoSb, Co₂P, Zr₂Co, HfCo₂, FeGe, FeSi and Cr₃Si lay about 0.1 to 0.2 eV per atom above measured ones, but those of Pt's alloys with Cr or Fe (CrPt₃, FePt, FePt₃ and Fe₃Pt) lay about as far below.", "r²SCAN can give a metal moments that are too large, or that the real one lacks, and can choose the wrong order."], "structure": {"cell": {"a": 8.167, "c": 3.475}, "sites": [["Zr", "3f", 0.3798, 0, 0], ["Zr", "3g", 0.7442, 0, 0.5], ["Cr", "1a", 0, 0, 0], ["In", "2d", "1/3", "2/3", 0.5]], "relaxed_in": "r²SCAN", "before_relaxation": {"source": "a calculated one from the Alexandria database", "space_group": "P-62m", "cell": {"a": 8.169, "c": 3.418}, "sites": [["Zr", "3f", 0.3712, 0, 0], ["Zr", "3g", 0.7524, 0, 0.5], ["Cr", "1a", 0, 0, 0], ["In", "2d", "1/3", "2/3", 0.5]]}}, "values": {"formation_energy_eV_per_atom": -0.18, "energy_above_hull_meV_per_atom": 84, "cohesive_energy_eV_per_atom": 4.89, "band_gap_eV": 0.0, "states_at_fermi_level_per_eV_per_atom": 0.84, "unenhanced_sommerfeld_coefficient_mJ_per_K2_per_mol_of_atoms": 1.97, "density_g_per_cm3": 6.86, "volume_Å3_per_atom": 22.31, "magnetic_order": "antiferromagnetic", "kind_of_order_is_decided_in_this_method": true, "net_moment_μB_per_formula_unit": 0.0, "dimensions_of_bonding": 3, "is_polar": false, "nearest_neighbours_Å": {"Zr–Cr": 2.72, "Zr–In": 3.09}, "neighbours": {"Zr1": "4 In at 3.09 Å, 1 Cr at 3.10 Å and 8 Zr (4 at 3.24, 2 at 3.45 and 2 at 3.48 Å)", "Zr2": "2 Cr at 2.72 Å (80° apart), 2 In at 3.09 Å and 10 Zr at 3.24 to 3.62 Å", "Cr": "9 Zr (6 at 2.72 and 3 at 3.10 Å)", "In": "9 Zr at 3.09 Å and 2 In at 3.48 Å"}, "shortest_distances_of_other_pairs_Å": {"Cr–Cr": 3.48}, "lowest_mixture_of_other_formulas": [{"formula": "Zr3In", "space_group": "Pm-3m", "share_of_atoms": 0.889, "formation_energy_eV_per_atom": -0.298, "structure_is_from": "the Materials Project"}, {"formula": "Cr", "share_of_atoms": 0.111}], "energy_above_that_mixture_meV_per_atom": 84}, "notes_on_the_results": {"notes": ["The formation energy is relative to ω-Zr (lower in r²SCAN than its usual form), antiferromagnetic bcc Cr and tetragonal In."]}, "run_times": {"relaxation_and_ground_state": ["The learned potential PET-OMat, first guess at the structure, which DFT may not use (9 atoms): 7 s on 4 vCPUs (AMD EPYC).", "r²SCAN single point, 15 runs (9 atoms): from 12 s (275 k-points, light settings) to 59 s (504 k-points, spin-polarised) on 4 vCPUs, summing to 7.8 min.", "r²SCAN single point, 11 runs (spin-polarised): from 12 s (18 atoms, 150 k-points, light settings) to 3.9 min (36 atoms, 144 k-points, light settings) on 16 vCPUs, summing to 12 min.", "r²SCAN relaxation, 3 runs (spin-polarised): from 36 s (9 atoms, 275 k-points, 6 steps) to 1.9 min (18 atoms, 120 k-points, 7 steps) on 16 vCPUs (Intel Xeon), summing to 3.2 min.", "r²SCAN single point with band energies (18 atoms, 240 k-points, bands at 102 k-points, spin-polarised): 2.3 min on 16 vCPUs (Intel Xeon).", "Together these used 5.3 vCPU-hours."]}}